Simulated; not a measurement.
{"formula": "Ba2VO4", "space_group": "I4/mmm", "property": "magnetic ordering temperature, exchange couplings and magnons", "method": {"name": "r²SCAN linear response, with a classical Monte Carlo", "program": "The DFT code and UppASD 6.0.2"}, "notes": ["The spins are turned slightly, with all the electrons free to relax, and the energy is mapped on E = −Σ J e·e over pairs of unit vectors, so a positive J favours parallel spins.", "The magnons are from linear spin-wave theory without anisotropy.", "The response leaves out the U with which the crystal was relaxed.", "The Curie–Weiss temperature is much rougher than an ordering temperature, and can have the wrong sign where couplings compete.", "A coupling's neighbours are the number of such pairs that an atom of its first site has, on average.", "With the same couplings, quantum spins S would have mean-field and Curie–Weiss temperatures (S + 1)/S times as large as these classical ones.", "The remaining notes are on the crystal's structure and ground state.", "r²SCAN+U can choose the wrong magnetic order, or give one to a crystal that really has none.", "A U can give moments to a compound with one d electron that really has none, as it does the metal SrVO₃, and VO₂, whose ions really pair."], "caution": "Some of these results are doubtful; see the notes after them.", "values": {"neel_temperature_K": 84, "mean_field_temperature_K": 197, "curie_weiss_temperature_K": -189, "model_keeps_the_order": true, "magnon_bandwidth_meV": 114, "fastest_magnon_speed_km_per_s": 50, "slowest_magnon_speed_km_per_s": 0.31, "mean_spins_with_what_they_induce_μB": {"V": 0.9}, "chief_couplings": [{"pair": "V–V", "distance_Å": 4.04, "neighbours": 4, "spins": "opposed", "J_meV": -12.5}, {"pair": "V–V", "distance_Å": 5.71, "neighbours": 4, "spins": "parallel", "J_meV": 0.13}, {"pair": "V–V", "distance_Å": 7.12, "neighbours": 8, "spins": "half opposed", "J_meV": 0.04}]}, "structure": {"cell": {"a": 4.037, "c": 13.047}, "sites": [["Ba", "4e", 0, 0, 0.3596], ["V", "2a", 0, 0, 0], ["O", "4c", 0, 0.5, 0], ["O", "4e", 0, 0, 0.1441]], "relaxed_in": "r²SCAN+U (U = 1 eV on V)", "starting_structure": "a calculated one from the Alexandria database"}, "ground_state": {"method": "r²SCAN+U", "program": "dft", "energy_above_hull_meV_per_atom": 21, "magnetic_order": "antiferromagnetic"}, "notes_on_the_results": {"notes": ["In this calculation it is an insulator.", "All of one atom's couplings add up to: V +50.9 meV. In such a sum each counts as positive where it favours this order. The model fades them out between 7 and 14 Å, and each sum is of the faded ones, though the chief couplings are given whole. In the model, parallel spins lie 50 meV per spin above this order, with the structure held.", "In the model this order is stable against every small turn, so no spiral, canting or other order lies lower.", "In one direction its order has next to no stiffness, since its layers or chains are hardly coupled or since couplings cancel, and a lone layer or chain of such spins never quite orders. So the Monte Carlo's figure is only an estimate: the temperature at which the order spreads across the finite sample that was simulated, or across one of its layers. Whether and where the real crystal orders would depend on its anisotropy and on quantum fluctuations, which are left out.", "The response is on a k-mesh of 162 points, with a smearing of 0.05 eV.", "The remaining notes are on the crystal's structure and ground state.", "The crystal lies 21 meV per atom above another structure of this formula, one from the Materials Project in space group P2_1/c.", "The lowest calculated mixture of competing phases rests on the fitted energy of V, with which that metal's compounds are usually off by 0.1 eV for each of its atoms, and seldom by over 0.3. Alloys and other metal-rich compounds of V are left out in r²SCAN+U, and one of them might lower the mixture."]}, "run_times": {"this_property": ["r²SCAN single point (14 atoms, 64 k-points, spin-polarised, light settings): 9 s on 4 vCPUs (AMD EPYC).", "r²SCAN single point with exchange couplings (14 atoms, 162 k-points, spin-polarised): 60 s on 16 vCPUs (Intel Xeon).", "UppASD, classical Heisenberg Monte Carlo temperature scan with the model's ground state and spin waves (2 spins and 110 couplings per cell, supercells of some thousands of spins): 3.1 min on 2 vCPUs (AMD EPYC).", "Together these used 23 vCPU-minutes."]}}